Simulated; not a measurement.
{"formula": "V2Si", "space_group": "Pnma", "property": "orbital make-up of the electronic states", "method": {"name": "r²SCAN, with Löwdin's projections of the states", "program": "our DFT code", "known_error": "In our tests on 61 crystals, our DFT code and VASP agreed within 0.05 eV on a centre and 1 point on a share nine times in ten, but another choice of orbitals often changes a share by 10 to 60% of itself, and typically moves a centre by 0.1 eV, or by 0.3 for an early metal's d and 0.7 for a metal's p."}, "notes": ["Our DFT code projects the states on free atoms' orbitals, made orthogonal by Löwdin's method, and our own script averages over energy, so counts and shares are approximate.", "A shell's centre is the mean energy of the middle 80% of its filled states, over all its element's atoms, and its marks are the means around their 10% and 90% points. Its count includes its share of the bonds, so a formally empty shell has one too.", "Energies are from the Fermi level, and states are counted down to −17 eV. A shell may have gaps between its marks, so its centre is a mean and needn't be a level. Weight in a distant band can pull a mark far out, and the centre too.", "Densities of states are of both spins, and are converged to about 5%, except beside narrow peaks and in dips. Those at the Fermi level are averaged over about 0.1 eV, so beside a steep edge they take in its tail.", "The rest of the states lies in shells that aren't named, such as most elements' outer s, or in no orbital, as between the atoms. Most metals' empty p shells aren't projected on, so their neighbours' counts and shares take in part of that weight."], "values": {"filled_shells": {"V 3d": {"electrons_per_atom": 4.0, "centre_eV": -2.0, "lower_mark_eV": -4.7, "upper_mark_eV": -0.5}, "Si 3p": {"electrons_per_atom": 3.1, "centre_eV": -3.95, "lower_mark_eV": -6.4, "upper_mark_eV": -1.8}}, "states_at_the_fermi_level_per_eV_per_atom": 0.51, "mean_states_per_eV_per_atom_in_ranges_from_the_fermi_level": {"−1.5 to 0 eV": 0.77, "−0.3 to 0 eV": 0.56, "0 to 0.3 eV": 0.67, "0 to 1.5 eV": 1.0}, "shares_at_the_fermi_level_percent": {"V 3d": 88, "Si 3p": 6, "the rest": 6}, "states_at_the_fermi_level_per_eV_per_atom_of_its_element": {"V 3d": 0.67, "Si 3p": 0.086}}, "structure": {"cell": {"a": 5.042, "b": 4.027, "c": 7.625}, "sites": [["V", "4c", 0.1257, 0.25, 0.2081], ["V", "4c", 0.141, 0.25, 0.5429], ["Si", "4c", 0.1621, 0.25, 0.8713]], "relaxed_in": "r²SCAN", "starting_structure": "a calculated one from the Open Quantum Materials Database"}, "ground_state": {"method": "r²SCAN", "program": "our DFT code", "energy_above_hull_meV_per_atom": 98, "magnetic_order": "none"}, "notes_on_the_results": {"notes": ["Within 1.5 eV of the Fermi level the density of states, per eV and atom and averaged over about 0.1 eV, is highest (1.59) at +1.45 eV. Within 1.5 eV of the Fermi level it is lowest (0.50) at −0.05 eV."]}, "run_times": {"this_property": ["Our DFT code, r²SCAN single point with density of states (12 atoms, 315 k-points, 1,872-point k-mesh for the density of states): 22 s on 16 vCPUs (AMD EPYC)."]}}